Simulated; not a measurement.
{"formula": "Ti4V9", "space_group": "R-3m", "property": "relaxed structure and formation energy", "method": {"name": "r²SCAN", "program": "dft", "known_error": "On magnetic metals in our tests, it missed measured formation enthalpies by 0.08 eV per atom and volumes by 2% on average. Its competing phases and elements may have used any of our builds. Put on one zero, their energies agreed within 0.13 meV per atom in nine of ten, but about one magnetic run in fifty ended in another state."}, "notes": ["A learned potential took the relaxation's first steps, and DFT finished it. No distortion of lower symmetry was looked for, except any that an order of spins or orbitals brings, so the crystal may be unstable against one.", "The hull is built from a list of measured and predicted phases of these elements, in the same method. Most of those were relaxed by a learned potential and then loosely by DFT, which in a few left the potential's cell as it was.", "In our tests the cohesive energies of 22 transition metals missed by 0.4 eV per atom on average, and a compound carries its elements' errors in proportion.", "The states at the Fermi level are averaged over about 0.1 eV.", "A label such as Ti1 counts that element's sites, in the structure's order.", "The formation energy is relative to ω-Ti (lower in r²SCAN than its usual form) and bcc V.", "Our list of phases has no other structure of this formula, so none was compared.", "r²SCAN can give a metal moments that are too large, or that the real one lacks, and can choose the wrong order."], "values": {"formation_energy_eV_per_atom": 0.085, "energy_above_hull_meV_per_atom": 100, "cohesive_energy_eV_per_atom": 4.59, "band_gap_eV": 0.0, "states_at_fermi_level_per_eV_per_atom": 1.55, "unenhanced_sommerfeld_coefficient_mJ_per_K2_per_mol_of_atoms": 3.66, "density_g_per_cm3": 5.59, "volume_Å3_per_atom": 14.85, "magnetic_order": "ferrimagnetic", "kind_of_order_is_decided_in_this_method": true, "net_moment_μB_per_formula_unit": 2.81, "dimensions_of_bonding": 3, "is_polar": false, "nearest_neighbours_Å": {"V–V": 2.42, "Ti–Ti": 2.81, "Ti–V": 2.86}, "neighbours": {"Ti1": "3 Ti at 2.81 Å and 12 V at 2.91 to 3.07 Å", "Ti2": "13 V at 2.86 to 2.99 Å and 3 Ti at 2.99 Å", "V1": "6 V at 2.57 Å and 6 Ti at 2.86 Å [icosahedron]", "V2": "7 V (1 at 2.43 and 6 at 2.78 Å) and 7 Ti (1 at 2.97, 3 at 3.06 and 3 at 3.07 Å)", "V3": "7 V at 2.42 to 2.78 Å and 5 Ti at 2.91 to 2.99 Å [icosahedron]"}, "lowest_mixture_of_other_formulas": [{"formula": "TiV2", "space_group": "I4/mmm", "share_of_atoms": 0.923, "formation_energy_eV_per_atom": -0.016, "structure_is_from": "Alexandria"}, {"formula": "V", "share_of_atoms": 0.077}], "energy_above_that_mixture_meV_per_atom": 100}, "structure": {"cell": {"a": 4.875, "c": 28.147}, "sites": [["Ti", "6c", 0, 0, 0.1668], ["Ti", "6c", 0, 0, 0.3511], ["V", "3a", 0, 0, 0], ["V", "6c", 0, 0, 0.4568], ["V", "18h", 0.1654, 0.8346, 0.7427]], "relaxed_in": "r²SCAN", "before_relaxation": {"source": "a calculated one from the Open Quantum Materials Database", "space_group": "R-3m", "cell": {"a": 4.891, "c": 27.121}, "sites": [["Ti", "6c", 0, 0, 0.1662], ["Ti", "6c", 0, 0, 0.3522], ["V", "3a", 0, 0, 0], ["V", "6c", 0, 0, 0.4594], ["V", "18h", 0.1646, 0.8354, 0.7428]]}}, "run_times": {"relaxation_and_ground_state": ["The learned potential PET-OMat, first guess at the structure, which DFT may not use (13 atoms): 9 s on 4 vCPUs (Intel Xeon).", "r²SCAN single point (13 atoms, 50 k-points, spin-polarised): 5.9 min on 4 vCPUs (Intel Xeon Platinum 8124M).", "r²SCAN relaxation (13 atoms, 242 k-points, spin-polarised, 9 steps): 2.5 min on 4 vCPUs (Intel Xeon Platinum 8488C).", "r²SCAN single point, 9 runs (13 atoms): from 11 s (256 k-points, light settings) to 67 s (500 k-points, spin-polarised) on 4 vCPUs, summing to 5.7 min.", "r²SCAN single point, 4 runs (spin-polarised, light settings): from 14 s (13 atoms, 256 k-points) to 59 s (26 atoms, 128 k-points) on 16 vCPUs, summing to 2.6 min.", "r²SCAN single point with band energies (13 atoms, 500 k-points, bands at 150 k-points, spin-polarised): 32 s on 16 vCPUs (Intel Xeon).", "Together these used 1.8 vCPU-hours."]}}